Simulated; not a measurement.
{"formula": "K2HgSnS4", "space_group": "C2", "property": "refractive index and optical absorption", "method": {"name": "r²SCAN+rVV10 by independent particles, moved to HSE06's gap, without excitons, local fields, phonons or spin–orbit coupling", "program": "dft", "known_error": "In our tests on 54 crystals with direct gaps over 1.2 eV, it missed the refractive index measured below the gap by 3% on average, while Abbe numbers were about a quarter too high, and absorption near the edge was often only half the measured."}, "notes": ["If p, d or f levels of Hg form a band edge, spin–orbit coupling mixes them, which can shrink the spread between polarisations.", "The onsets share the error of HSE06's gap. In our tests on 150 semiconductors to which it gave 1 to 4 eV, HSE06 missed the measured gap by 0.3 eV on average, and was up to about 1 eV too narrow in ionic ones.", "The remaining notes are on the crystal's structure and ground state.", "The gap in r²SCAN+rVV10 is typically 20 to 30% too narrow, by our tests."], "caution": "The crystal's structure or ground state is in some doubt; see the notes after the results.", "values": {"refractive_index_at_long_wavelengths": 2.21, "electronic_permittivity": 4.89, "refractive_index_at_589_nm": 2.33, "refractive_index_at_589_nm_by_polarisation": {"along b": 2.21, "at 18° from a": 2.3, "at 23° from c": 2.48}, "birefringence_at_long_wavelengths": 0.246, "birefringence_at_589_nm": 0.268, "abbe_number": 13, "onset_of_direct_absorption_at_1_per_μm_eV": 3.16, "onset_above_band_gap_eV": 0.41, "onset_of_direct_absorption_at_10_per_μm_eV": 3.66, "direct_absorption_at_589_nm_per_μm": 0, "efficiency_of_an_ideal_solar_cell_0.5_μm_thick_by_direct_absorption_percent": 2.8}, "structure": {"cell": {"a": 10.028, "b": 8.084, "c": 7.061, "beta": 131.51}, "sites": [["K", "2a", 0, 0, 0], ["K", "2b", 0, 0.8764, 0.5], ["Hg", "2a", 0, 0.5371, 0], ["Sn", "2b", 0, 0.3649, 0.5], ["S", "4c", 0.1685, 0.5462, 0.4454], ["S", "4c", 0.2023, 0.2273, 0.8935]], "relaxed_in": "r²SCAN+rVV10", "starting_structure": "a calculated one from the Alexandria database"}, "ground_state": {"method": "r²SCAN+rVV10", "program": "dft", "energy_above_hull_meV_per_atom": 0, "magnetic_order": "none"}, "notes_on_the_results": {"notes": ["Every transition is moved up by 0.61 eV, which makes the least direct gap 3.05 eV, as in HSE06. The band gap in HSE06 is 2.75 eV, and without phonons nothing is absorbed between the two.", "The transition across r²SCAN+rVV10's least direct gap, at Γ, is allowed: its Kane energy 2|p|²/m is 1.19 eV, as a mean over polarisations.", "Some polarisation reaches 1 per μm at 3.07 eV, and at 3.60 eV all of them do, a spread of 0.53 eV. The first polarisation lies along b and the last at 52° from c, 90° apart.", "Up to 10 eV, the mean ε₂, smoothed by 0.1 eV, has peaks of 4.5 at 4.1 eV and 8.7 at 6.0 eV.", "Sunlight (AM1.5G) offers 3.5 mA/cm² above the band gap of 2.75 eV, of which a film 500 nm thick on a mirror, with no reflection at its front, absorbs 1.2 by direct transitions. With only the radiative loss of a perfect absorber with that gap, a film's efficiency would be 2.8%.", "The remaining notes are on the crystal's structure and ground state.", "The crystal's relaxation moved far from the starting structure."]}, "run_times": {"this_property": ["HSE06 single point with band energies (8 atoms, 45 k-points, bands at 5 k-points): 24 s on 16 vCPUs (Intel Xeon).", "r²SCAN+rVV10 single point with independent-particle optics (8 atoms, 100 k-points, 77 bands, k·p interpolation between the k-points): 36 s on 4 vCPUs (AMD EPYC).", "r²SCAN+rVV10 single point with independent-particle optics (8 atoms, 100 k-points, 1 k-point for the optics, 15 empty bands): 58 s on 4 vCPUs (Intel Xeon).", "Together these used 13 vCPU-minutes."]}}